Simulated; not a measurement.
{"formula": "Ta4CuB", "space_group": "P4/mcc", "property": "optical response and colour of a metal", "method": {"name": "r²SCAN", "program": "dft", "known_error": "In our tests on 21 metals, its reflectance near 633 nm missed the measured one by 4 percentage points in the median, but by 19 to 28 in copper, TiN and AuAl₂, and in an earlier test by 38 in VN."}, "notes": ["The spectrum is that of independent particles, without local fields or spin–orbit coupling. The free electrons' damping isn't calculated, but taken as 0.1 eV. The transitions between bands are smeared by 0.1 eV, and their lifetimes, which would smooth peaks and dips, are left out.", "A reflectance is a flat surface's at normal incidence, and the colour is that of its mirror reflection in daylight. They and ε are means over polarisations. The film is free-standing and has that mean ε, and the sunlight is AM1.5G. The sphere is far smaller than the wavelength, and a value for a range is a mean over photon energy.", "The lowest plasmon is taken as the first energy at which ε₁ rises through zero with an ε₂ under 2, or under 5 if that zero is sharp. The strongest peak of energy loss can lie far higher. Over 8 eV ε₁ often grazes zero, so the plasmon can be many eV wide, and another zero could have counted. Its energy hasn't been tested against measurement."], "values": {"unscreened_plasma_energy_of_free_electrons_eV": 3.73, "least_unscreened_plasma_energy_over_polarisations_eV": 3.02, "polarisation_of_plasmon_and_onset": "along c", "lowest_plasmon_eV": 20.99, "interband_onset_eV": null, "reflectance_percent": {"450 nm": 51, "550 nm": 56, "633 nm": 60, "650 nm": 59}, "permittivity_at_633_nm": {"ε1": -0.03, "ε2": 25}, "interband_ε2": {"0.5 eV": 68, "0.75 eV": 50, "1 eV": 45, "1.25 eV": 38, "1.5 eV": 28, "2 eV": 24, "3 eV": 16, "5 eV": 11}, "plasmonic_quality_−ε1/ε2_at_633_nm": 0.0, "colour_CIELAB": {"L*": 80, "a*": 2, "b*": 5, "C*": 6}, "sunlight_absorbed_by_an_opaque_piece_percent": 40, "daylight_through_a_10_nm_film_percent": 22, "width_of_hyperbolic_range_eV": 0.0, "absorption_of_a_small_sphere_in_water_um2_per_um3": {"400 to 700 nm": 14, "700 to 1350 nm": 4.2}, "mean_interband_ε2_from_800_to_2500_nm": 44}, "structure": {"cell": {"a": 6.005, "c": 4.9}, "sites": [["Ta", "8m", 0.1785, 0.3569, 0], ["Cu", "2a", 0, 0, 0.25], ["B", "2c", 0.5, 0.5, 0.25]], "relaxed_in": "r²SCAN", "starting_structure": "a calculated one from the Alexandria database"}, "ground_state": {"method": "r²SCAN", "program": "dft", "energy_above_hull_meV_per_atom": 16, "magnetic_order": "none"}, "notes_on_the_results": {"notes": ["The free electrons' plasma energy is 3.73 eV (3.0 across c and 4.9 along c). The plasmon is given for light polarised along c, where the crystal conducts best. That polarisation's ε₁ first rises through zero at 3.17 eV, but with an ε₂ of 11 that is too damped to count as a plasmon. The lowest zero that is sharp, or has little loss, is the plasmon at 20.99 eV.", "For light polarised along c, the ε₂ of the transitions between bands is already over 1 at 0.3 eV, the lowest energy that is looked at, so no onset is given. A clear window, in which it stays under 1 just above the plasmon, is looked for only where the plasmon lies under 5 eV.", "At 633 nm, by axis, ε is 6.8 + 26i across c and −14 + 22i along c. Depending on the polarisation, it reflects 55% across c and 69% along c, a contrast of 14 points.", "The absorption of a small sphere of it in water has no strong, clear peak between 0.5 and 5 eV, but rises to 43 μm² per μm³ by 5 eV. The sphere's plasmon needs ε₁ near −3.5 and a small ε₂.", "From 0.72 eV to 2.95 eV, ε₁ is negative for one polarisation and positive for another, and that is the widest of several such stretches. But to count as hyperbolic it has to be larger in size than ε₂ in both, and no such range is 0.05 eV wide. Within that stretch it comes nearest at 1.84 eV, where ε is 7.8 + 25i across c and −13 + 26i along c."]}, "run_times": {"this_property": ["r²SCAN single point with independent-particle optics (12 atoms, 300 k-points, 150-point k-mesh for the optics, 171 bands, k·p interpolation between the k-points): 77 s on 4 vCPUs (AMD EPYC)."]}}